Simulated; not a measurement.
{"formula": "NpO3", "space_group": "I4/mcm", "property": "orbital make-up of the electronic states", "method": {"name": "r²SCAN+U (U = 1 eV on Np), with Löwdin's projections of the states", "program": "dft", "known_error": "We haven't tested it with a U on an f shell, and without a U another choice of orbitals often changes a share by 10 to 60% of itself, and typically moves a centre by 0.1 eV, or by 0.3 for an early metal's d and 0.7 for a metal's p."}, "notes": ["The DFT code projects the states on free atoms' orbitals, made orthogonal by Löwdin's method, and our own script averages over energy, so counts and shares are approximate.", "A shell's centre is the mean energy of the middle 80% of its filled states, over all its element's atoms, and its marks are the means around their 10% and 90% points. Its count includes its share of the bonds, so a formally empty shell has one too.", "What a shell has below the lowest energy that is counted, as in the 2s bands of N, O and F, is left out, so its count can be short.", "Energies are from the valence-band top, and states are counted down to −12 eV. A shell may have gaps between its marks, so its centre is a mean and needn't be a level. Weight in a distant band can pull a mark far out, and the centre too.", "The U lowers the filled states of the shell that it acts on and raises the empty ones, so these figures depend on its size.", "In reality the 5f states of Np are much changed by spin–orbit coupling and by correlation, which are left out, so their figures are only a rough guide.", "The shares of the highest filled and the lowest empty state are means over any states that are degenerate with them. Those within 0.3 eV can differ, since a flatter band nearby can outweigh that state.", "The rest of the states lies in shells that aren't named, such as most elements' outer s, or in no orbital, as between the atoms. Most metals' empty p shells aren't projected on, so their neighbours' counts and shares take in part of that weight.", "The d shell of Np is wide enough to take in part of the neighbours' states, so its weight in the filled states can be too high.", "The remaining notes are on the crystal's structure and ground state.", "The ground state's moments on neptunium are the spins alone, without the orbital moments that spin–orbit coupling brings. The real moments on neptunium, and their order, may be quite different, or they may vanish.", "With spin–orbit coupling a gap in r²SCAN+U is usually too narrow, so it needn't be nearer the real one than the gap without.", "r²SCAN+U can choose the wrong magnetic order, or give one to a crystal that really has none."], "caution": "The crystal's structure or ground state is in some doubt; see the notes after the results.", "structure": {"cell": {"a": 5.908, "c": 8.252}, "sites": [["Np", "4d", 0, 0.5, 0], ["O", "4b", 0, 0.5, 0.25], ["O", "8h", 0.2225, 0.7225, 0]], "relaxed_in": "r²SCAN+U (U = 1 eV on Np)", "starting_structure": "a guess, made by putting other elements into another crystal's structure, and relaxing or resizing it with learned potentials"}, "values": {"filled_shells": {"Np 6d": {"electrons_per_atom": 1.5, "centre_eV": -3.13, "lower_mark_eV": -4.2, "upper_mark_eV": -1.4}, "Np 5f": {"electrons_per_atom": 3.6, "centre_eV": -1.38, "lower_mark_eV": -3.0, "upper_mark_eV": -0.2}, "O 2p": {"electrons_per_atom": 4.4, "centre_eV": -2.23, "lower_mark_eV": -3.8, "upper_mark_eV": -0.7}}, "shares_within_0.3_eV_of_the_valence_band_top_percent": {"Np 5f": 90, "O 2p": 9, "the rest": 2}, "shares_within_0.3_eV_of_the_conduction_band_bottom_percent": {"Np 5f": 93, "O 2p": 4, "Np 6d": 1, "the rest": 3}, "shares_of_the_highest_filled_state_percent": {"O 2p": 65, "Np 5f": 24, "the rest": 10}, "shares_of_the_lowest_empty_state_percent": {"Np 5f": 96, "O 2p": 1, "the rest": 2}}, "ground_state": {"method": "r²SCAN+U", "program": "dft", "energy_above_hull_meV_per_atom": 0, "magnetic_order": "antiferromagnetic"}, "notes_on_the_results": {"notes": ["The remaining notes are on the crystal's structure and ground state.", "The electrons with a U may settle in several states, and this is the lowest that a search found in this cell."]}, "run_times": {"this_property": ["r²SCAN+U single point with density of states (8 atoms, 6×6×6 k-mesh, 13×13×13 k-mesh for the density of states, spin-polarised): 24 s on 16 vCPUs (AMD EPYC)."]}}